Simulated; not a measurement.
{"formula": "CeScO2Se", "space_group": "P4mm", "property": "magnetic ground state among collinear orders", "method": {"name": "r²SCAN", "program": "dft", "known_error": "On compounds of Ce, Yb and the actinides in our tests, it told rightly whether a magnet has a net moment or is an antiferromagnet in 29 of 41, and gave moments to 30 of 43 that have no magnetic order."}, "notes": ["The moments are spins alone, and a site's is that within a sphere whose radius is about 0.4 of its atom's shortest bond.", "r²SCAN leaves the 4f electron of trivalent Ce at the Fermi level, which can make an insulator a metal. A partly filled 4f shell has several states in r²SCAN, and a calculation can end in one that is up to 0.1 eV per atom above the lowest.", "Beside the open 4f shell of trivalent Ce, Eu or Yb, the gap in r²SCAN usually opens at the 4f levels, and was 4 to 8 times too narrow in our tests on five oxides.", "The moment on Ce is the spin alone, without the orbital moment, which opposes the spin and is usually larger."], "caution": "Some of these results are doubtful; see the notes after them.", "structure": {"cell": {"a": 3.972, "c": 6.062}, "sites": [["Ce", "1a", 0, 0, 0], ["Sc", "1b", 0.5, 0.5, 0.3299], ["O", "2c", 0.5, 0, 0.2243], ["Se", "1b", 0.5, 0.5, 0.7621]], "relaxed_in": "r²SCAN", "starting_structure": "a calculated one from the Alexandria database"}, "values": {"magnetic_order": "antiferromagnetic", "kind_of_order_is_decided_in_this_method": false, "net_moment_μB_per_formula_unit": 0.0, "site_moments_μB": {"Ce": [0.93, -0.93]}, "list_of_orders": [{"order": "the ground state's order (spins opposed in half of the Ce–Ce pairs at 3.96 Å and all at 6.08 Å)", "energy_meV_per_magnetic_atom": -106}, {"order": "spins opposed in half of the Ce–Ce pairs at 3.96 Å and none at 6.08 Å", "energy_meV_per_magnetic_atom": -106}, {"order": "parallel spins", "energy_meV_per_magnetic_atom": 0}, {"order": "spins opposed in none of the Ce–Ce pairs at 3.96 Å and all at 6.08 Å", "energy_meV_per_magnetic_atom": 0.1}, {"order": "spins opposed in all of the Ce–Ce pairs at 3.96 Å and all at 6.08 Å", "energy_meV_per_magnetic_atom": 133}]}, "ground_state": {"method": "r²SCAN", "program": "dft", "energy_above_hull_meV_per_atom": 33}, "notes_on_the_results": {"notes": ["By their coarse meshes of k-points, the list's energies can be several meV off.", "The magnetic order is undecided, since the states that were compared may fill their orbitals differently. The values are for the one that ends lowest. Spins are opposed in half of the Ce–Ce pairs at 3.97 Å and in all at 5.62 Å. The spins form alternating (101) layers, 3.3 Å apart.", "This is the lowest state found from seven collinear starts. The list's distances and energies, per Ce, are from rougher runs with fewer k-points, on the structure relaxed from parallel spins. With the two compared states relaxed and with the full k-points, this state lies 108 meV per Ce below parallel spins. The list leaves out further states, from +134 up. In the list, the state at +133 is a metal.", "In our runs on such 4f spins, the parallel order and the best opposed one mostly lie within a few meV, so a difference this large probably comes from another filling of the 4f orbitals. So the order is in doubt."]}}